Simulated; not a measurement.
{"material": "amorphous Al₆₁Ti₃₉ oxide", "nominal_atomic_percent": {"Al": 22.63, "O": 62.89, "Ti": 14.47}, "how_its_cells_were_made": "The learned potential PET-MAD-S 1.6 cooled 6 melts of about 97 atoms (starting temperature 3000 to 3500 K) at 65 to 78 K/ps, with its pressure corrected to DFT's, to 45% of their starting temperature, and then to 300 K in a few ps. VASP, in r²SCAN+rVV10 without spin, then relaxed each glass's atoms and volume at 0 K. Springs kept the hot anions from pairing. So fast a quench leaves more disorder than a real glass has, and the composition may really crystallise or unmix.", "cell": "Number 2 of 6. One cell's values scatter about the glass's.", "atoms_in_the_cell": {"Al": 22, "O": 61, "Ti": 14}, "structure": {"method": "A learned potential's quench, last relaxed in r²SCAN+rVV10 by our DFT code.", "cubic_cell_side_angstrom": 10.168, "positions_angstrom": {"Al": [[6.39, 9.92, 7.86], [0.1, 1.04, 3.1], [5.7, 5.11, 4.9], [4.66, 7.2, 7.12], [7.16, 7.29, 4.78], [9.94, 8.56, 4.48], [8.79, 1.11, 5.75], [9.77, 6.16, 9.34], [9.94, 1.13, 0.21], [7.05, 9.99, 0.77], [8.45, 3.35, 8.88], [3.77, 7.94, 10.16], [9.97, 3.86, 1.4], [1.5, 6.86, 6.79], [2.4, 2.69, 1.78], [2.4, 0.09, 9.87], [2.87, 9.2, 4.04], [1.98, 5.46, 1.07], [7.52, 2.34, 1.52], [9.03, 8.34, 7.25], [3.34, 4.37, 6.36], [6.92, 7.4, 9.48]], "O": [[9.32, 0.19, 4.35], [0.05, 2.13, 6.29], [3.3, 4.19, 0.89], [0.08, 7.19, 7.89], [6.15, 8.75, 4.16], [9.39, 7.85, 2.93], [5.03, 1.16, 7.57], [10.09, 4.52, 4.84], [3.28, 1.45, 0.46], [6.74, 0.72, 2.28], [9.71, 2.07, 8.75], [0.83, 7.13, 5.15], [0.69, 10.15, 9.39], [7.38, 0.65, 6.7], [5.98, 0.13, 9.57], [1.64, 5.04, 7.03], [7.83, 2.63, 5.26], [4.07, 5.55, 7.5], [5.24, 1.46, 4.94], [1.37, 4.26, 2.45], [9.91, 9.81, 6.82], [10.0, 7.46, 0.51], [1.74, 1.69, 3.32], [7.47, 5.29, 4.81], [4.21, 3.37, 8.76], [5.81, 2.55, 0.68], [3.68, 7.7, 4.04], [0.03, 0.03, 1.66], [3.58, 9.29, 9.01], [5.57, 5.17, 0.51], [8.55, 7.97, 5.58], [5.22, 7.16, 8.97], [1.72, 6.71, 2.36], [9.28, 4.61, 7.88], [7.03, 6.89, 2.99], [5.11, 3.83, 5.89], [6.8, 3.52, 2.78], [3.9, 2.86, 2.91], [3.96, 0.11, 3.14], [2.93, 7.89, 6.94], [5.7, 6.68, 5.72], [1.22, 9.16, 3.58], [9.02, 5.15, 2.42], [9.16, 2.49, 2.73], [2.38, 8.89, 0.9], [0.54, 5.01, 0.12], [8.44, 3.52, 0.45], [5.22, 8.93, 6.95], [2.91, 6.4, 9.97], [4.99, 5.39, 3.27], [6.97, 3.02, 8.01], [2.88, 0.09, 5.47], [7.57, 8.51, 8.21], [2.82, 5.24, 4.8], [8.21, 1.04, 0.39], [4.8, 7.95, 1.41], [2.44, 1.01, 7.98], [8.07, 6.14, 9.81], [7.35, 8.29, 0.78], [2.69, 2.81, 5.81], [0.83, 2.4, 0.88]], "Ti": [[8.32, 3.96, 3.89], [4.78, 1.82, 9.54], [5.08, 7.33, 3.01], [5.66, 0.25, 3.68], [5.12, 4.03, 1.92], [0.65, 0.97, 7.73], [4.25, 5.11, 9.41], [3.59, 9.84, 7.15], [0.2, 3.99, 6.55], [8.4, 6.85, 1.76], [6.23, 2.36, 6.52], [0.79, 8.44, 1.72], [3.28, 1.86, 4.44], [1.39, 5.64, 3.91]]}}, "density": {"method": "The volume that VASP's r²SCAN+rVV10 gave after the learned potential's quench.", "known_error": "It was 4% from the measured density (root mean square) in 45 oxide glasses and dense films.", "g_per_cm3": 3.54}, "thermal_conductivity": {"method": "Calculated by the harmonic theory of Allen and Feldman, in r²SCAN+rVV10 without spin, by our plane-wave PAW DFT code. That relaxed the cell's atoms again at its volume, to 0.003 eV/Å, and found its force constants by perturbation theory, at 500 eV and Γ. They were interpolated to 4×4×4 wavevectors, with the long-ranged forces of the Born charges. A mode's diffusivity sums its couplings to the others by the heat flux, and we gave that sum's delta function a Gaussian's standard deviation of 1.4 meV, which is four spacings of the lower half of the modes. The modes have Bose–Einstein statistics, and the structure is frozen at every temperature. Anharmonicity, the long free paths of sound waves, any electrons' heat and a film's interfaces are left out.", "known_error": "It usually reads low, and it failed its check on films. For about 55 bulk oxide glasses at room temperature, it gave a median 0.8 of the measured value, and 0.65 to 1.1 for eight in ten. About a quarter of those were measured as diffusivities, which we multiplied by our own heat capacities. For 19 oxide and nitride films the median was 0.8 too, but that range was 0.5 to 1.6, and it predicted the changes between one laboratory's films no better than assuming none. In–Zn and In–Ga–Zn oxides read 0.45 to 0.75, and no oxide of Hf or Zr could be checked. Other temperatures are nearly unchecked, and the cold values can be much lower still, as Si₃N₄'s was at 100 K.", "at_300_k_w_per_m_k": 1.37, "along_x_y_and_z_at_300_k_w_per_m_k": [1.35, 1.42, 1.34], "by_temperature_w_per_m_k": {"100 K": 0.535, "150 K": 0.84, "200 K": 1.07, "250 K": 1.24, "300 K": 1.37, "400 K": 1.53, "500 K": 1.62, "600 K": 1.68}}, "dielectric_response": {"method": "Perturbation theory in r²SCAN+rVV10 by our DFT code, on a shifted 2×2×2 mesh, with the ions' part from the harmonic modes at Γ. One soft mode can dominate that part in a cell.", "known_error": "These weren't themselves checked against measurements. In 356 oxide cells both constants were a median 2% above those of a method in VASP, whose static constant erred by about 25% against measured oxides. That one was 1.6 to 1.8 times too high for five of nine films with much La or Zr, and only 0.4 to 0.6 of the four highest measured constants, those of Nb₂O₅, SrTa₂O₆, LaLuO₃ and a bismuth borate.", "electronic_dielectric_constant": 3.9, "static_dielectric_constant": 18.3, "mean_born_charges_e": {"Al": 3.08, "O": -2.16, "Ti": 4.59}}, "run_times": ["r²SCAN+rVV10 relaxation, perturbation theory with a field and Allen–Feldman sums in our DFT code (97 atoms): 343 s on 16 vCPUs (AMD EPYC)."]}